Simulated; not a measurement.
{"formula": "K3SbS4", "space_group": "Cmc2_1", "property": "a first look at the phonon spectrum and its stability", "method": {"name": "harmonic phonons in a learned potential, starting from the crystal as relaxed in r²SCAN+rVV10", "program": "the learned potential PET-MAD", "settings": {"potential": "PET-MAD"}, "run_in": "PET-MAD", "by_quantity": ["standard entropy: PET-MAD, harmonic, on a structure that the potential relaxed and DFT didn't, at 298 K", "heat capacity: PET-MAD, harmonic, at constant volume, on a structure that the potential relaxed and DFT didn't, at 298 K", "highest phonon at Γ without LO–TO splitting: PET-MAD, harmonic, on a structure that the potential relaxed and DFT didn't"], "in_general": "The potential, and not DFT, relaxes the crystal. Force constants come from moving each atom in a supercell. A potential has no electric fields or spins, so the LO–TO splitting is missing. In PET-MAD, 14 of 217 non-magnetic crystals known at room temperature have imaginary modes, and nine in ten of the stable ones' entropies lie within 8% of measured ones (CRC Handbook; Robie and Hemingway, 1995). The potential gives the forces, and no DFT is run. Our own scripts relax the crystal, and find the force constants and frequencies at the calculated wavevectors. phonopy interpolates, and the scripts sum over its modes."}, "notes": ["Harmonic phonons in the learned potential PET-MAD, which learned r²SCAN, from moving each atom in a supercell at least 21 Å across. The potential itself relaxed the crystal, to 29.46 Å³ per atom, and every value here is for that structure, which DFT didn't relax. The potential has no electric fields, so a polar insulator's LO–TO splitting is missing, and the top of its spectrum may be too low.", "Dispersion: every mode's frequency in cm⁻¹ along three lines from Γ, in the reciprocal axes of the conventional cell, up to the wave that doubles the primitive cell. A point with * is interpolated."], "structure": {"cell": {"a": 10.585, "b": 11.229, "c": 7.64}, "sites": [["K", "4a", 0, 0.2026, 0], ["K", "8b", 0.2235, 0.4698, 0.0091], ["Sb", "4a", 0, 0.2552, 0.5009], ["S", "4a", 0, 0.07, 0.356], ["S", "4a", 0, 0.4106, 0.294], ["S", "8b", 0.1808, 0.2707, 0.6776]], "relaxed_in": "r²SCAN+rVV10", "starting_structure": "a measured one from the Crystallography Open Database"}, "values": {"has_no_imaginary_phonon_by_a_learned_potential": true, "lowest_optical_phonon_at_Γ_(negative_if_imaginary)_by_a_learned_potential_in_cm⁻¹": 24, "highest_phonon_at_Γ_without_the_LO_shift_by_a_learned_potential_in_cm⁻¹": 373, "lowest_phonon_among_the_waves_that_double_the_cell_(negative_if_imaginary)_by_a_learned_potential_in_cm⁻¹": 21, "most_imaginary_phonon_(negative_or_0_if_there_is_none)_by_a_learned_potential_in_cm⁻¹": 0, "top_of_the_phonon_spectrum_by_a_learned_potential_in_cm⁻¹": 380, "mean_phonon_frequency_by_a_learned_potential_in_cm⁻¹": 160, "ratio_of_the_lowest_phonon_gap's_upper_edge_to_its_lower_(1_if_there_is_no_gap)_by_a_learned_potential": 1.09, "zero-point_energy_by_a_learned_potential_in_meV_per_atom": 29.8, "vibrational_entropy_at_298_K_by_a_learned_potential_in_J/(K·mol_of_atoms)": 37.2, "harmonic_heat_capacity_at_298_K_by_a_learned_potential_in_J/(K·mol_of_atoms)": 23.4}, "notes_on_the_results": {"notes": ["Stability: no mode is imaginary at the wavevectors that were calculated, and the interpolation finds none between them, though it can miss a weak instability to a uniform strain.", "At Γ the optical modes are at 24, 53, 58, 61, 61, 63, 64, 86, 87, 88, 88, 96, 102, 115, 116, 121, 121, 124, 132, 134, 139, 140, 141, 141, 146, 147, 151, 171, 174, 175, 178, 188, 188, 190, 193, 193, 194, 350, 350, 358, 360, 364, 367, 369 and 373 cm⁻¹. The whole spectrum's top is 380 cm⁻¹.", "On the zone's boundary, where a wave doubles the cell, the lowest mode at each point is 21 cm⁻¹ at q = (0, 0, 1/2), 25 cm⁻¹ at q = (1/2, 1/2, 0), 38 cm⁻¹ at q = (1, 0, 0), 38 cm⁻¹ at q = (1/2, 1/2, 1/2) and 50 cm⁻¹ at q = (1, 0, 1/2). The softest has 60% of its kinetic energy on K, 26% on S and 14% on Sb, and moves the atoms mostly along a. K moves furthest. Here q is in the reciprocal axes of the conventional cell.", "Branches, with each element's share of their kinetic energy: 30 from 0 to 157 cm⁻¹ (55% K, 32% S, 13% Sb); 10 from 171 to 208 cm⁻¹ (81% S, 13% K); 2 from 349 to 351 cm⁻¹ (98% S); 6 from 358 to 380 cm⁻¹ (75% S, 25% Sb). The widest gap between them spans 141 cm⁻¹. The lowest gap runs from 157 to 171 cm⁻¹, and the frequency of its upper edge is 1.09 times that of its lower edge.", "The mean frequency is 160 cm⁻¹. By element it is 108 for K, 158 for Sb and 201 for S. At 298 K the root-mean-square displacement along one axis, averaged over all directions, is 0.192 Å for K, 0.134 Å for Sb and 0.159 Å for S.", "The zero-point energy is 29.8 meV per atom, and the vibrational free energy, with it, is −33 meV per atom at 298 K, −178 at 600 K and −430 at 1000 K. At 298 K the entropy is 37.2 and the heat capacity at constant volume 23.4 J/(K·mol of atoms), which is 94% of 3R. These leave out anharmonicity, thermal expansion and any part of the electrons or spins.", "Along (ζ, 0, 0), ζ = 0: 0 (×3), 24, 53, 58, 61, 61, 63, 64, 86, 87, 88, 88, 96, 102, 115, 116, 121, 121, 124, 132, 134, 139, 140, 141, 141, 146, 147, 151, 171, 174, 175, 178, 188, 188, 190, 193, 193, 194, 350, 350, 358, 360, 364, 367, 369, 373; ζ = 1/2*: 22, 29, 45, 46, 47, 57, 60, 63, 66, 75, 80, 82, 93, 96, 101, 103, 108, 110, 121 (×2), 125, 130, 131, 136, 138, 139, 142, 145, 149, 150, 174, 175, 178, 181, 189, 190, 191, 196, 197, 205, 350, 351, 359, 363, 367, 371, 371, 377; ζ = 1: 38, 42, 43, 46, 60, 62, 65, 68, 69, 76, 76, 86, 86, 100, 101, 102, 105, 106, 111, 121, 127, 128, 134, 134, 137, 137, 142, 145, 145, 148, 178, 179, 181, 183, 188, 189, 192, 193, 196, 198, 350, 351, 358, 363, 366, 367, 374, 378.", "Along (0, ζ, 0), ζ = 0: as above; ζ = 1/2*: 19, 27, 43, 46, 47, 55, 57, 62, 68, 70, 81, 85, 91, 91, 97, 105, 111, 119, 120, 122, 125, 126, 130, 134, 139, 140, 140, 145, 147, 148, 173, 178 (×2), 180, 187, 191, 192, 192, 196, 202, 349, 350, 362, 364, 365, 368, 371, 375; ζ = 1: 38, 42, 43, 46, 60, 62, 65, 68, 69, 76, 76, 86, 86, 100, 101, 102, 105, 106, 111, 121, 127, 128, 134, 134, 137, 137, 142, 145, 145, 148, 178, 179, 181, 183, 188, 189, 192, 193, 196, 198, 350, 351, 358, 363, 366, 367, 374, 378.", "Along (0, 0, ζ), ζ = 0: as above; ζ = 1/4*: 12, 20, 21, 40, 48, 54, 55, 60, 67, 69, 84, 86, 94, 94, 100, 103, 107, 112, 122, 122, 125, 130, 137, 139, 139, 139, 141, 146, 146, 151, 175, 175, 176, 177, 190, 191, 191, 192, 198, 200, 350, 350, 360, 363, 365, 370, 371, 373; ζ = 1/2: 21 (×2), 35 (×2), 49 (×2), 63 (×2), 78 (×2), 80 (×2), 101 (×2), 101 (×2), 104 (×2), 122 (×4), 138 (×2), 139 (×2), 143 (×2), 152 (×2), 175 (×2), 176 (×2), 190 (×2), 191 (×2), 206 (×2), 351 (×2), 361 (×2), 368 (×2), 377 (×2)."]}, "run_times": {"this_calculation": ["The learned potential PET-MAD, relaxation, and finite-displacement phonons in a supercell (256 atoms, 96 displacements): 76 s on 4 vCPUs (AMD EPYC).", "phonopy, phonon spectrum and thermal properties from given force constants (16 atoms): 2 s on 4 vCPUs (AMD EPYC).", "phonopy, phonon dispersion from given force constants (16 atoms): 1 s on 4 vCPUs (AMD EPYC).", "Together these used 5.3 vCPU-minutes."]}}